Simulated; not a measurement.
{"material": "amorphous Si₄₉H₂₄N₁₅C₁₂ at 2.322 g/cm³", "nominal_atomic_percent": {"C": 12.0, "H": 24.0, "N": 15.0, "Si": 49.0}, "how_its_cells_were_made": "Learned potentials (NEPs) cooled 6 melts of about 119 atoms (starting temperature 3200 to 4000 K) at 7 to 35 K/ps, at the stated density. Of several coolings of each, the amorphous one of lowest energy was annealed by the learned potential PET-MAD. The amorphous ones were 3 from NEP89 and 2 from the NEP fitted to PBEsol. VASP, in r²SCAN+rVV10 without spin, then relaxed each glass's atoms at 0 K. Springs hindered gas molecules from forming while it was hot. The density is an input. So fast a quench leaves far more dangling bonds than a real film has, and the composition may really crystallise or unmix.", "remarks": ["Some of these results are doubtful; see the notes after them."], "cell": "Number 4 of 5. One cell's values scatter about the glass's.", "atoms_in_the_cell": {"C": 15, "H": 30, "N": 18, "Si": 60}, "structure": {"method": "A learned potential's quench, last relaxed in r²SCAN+rVV10 by our DFT code.", "cubic_cell_side_angstrom": 11.538, "positions_angstrom": {"C": [[1.89, 0.34, 2.11], [0.55, 10.65, 9.83], [2.55, 6.88, 0.57], [3.85, 0.17, 5.52], [3.64, 9.45, 2.66], [2.2, 11.41, 3.34], [3.53, 6.07, 11.21], [1.64, 11.14, 0.85], [2.07, 10.91, 9.43], [4.58, 5.28, 0.47], [1.22, 2.09, 11.02], [0.93, 0.6, 6.06], [2.35, 2.84, 4.84], [2.59, 9.97, 3.66], [1.52, 2.78, 9.64]], "H": [[4.5, 10.13, 2.63], [4.1, 0.44, 6.54], [3.92, 9.89, 11.27], [5.02, 0.29, 8.17], [11.3, 9.23, 1.06], [4.6, 7.6, 6.73], [11.19, 2.53, 3.55], [2.71, 7.96, 0.44], [0.58, 9.78, 10.52], [2.96, 5.28, 10.71], [10.77, 11.35, 2.76], [2.16, 0.33, 8.92], [3.9, 0.72, 11.11], [9.64, 3.92, 11.4], [8.93, 9.64, 9.77], [0.33, 1.51, 6.18], [3.84, 2.83, 11.49], [1.77, 1.41, 2.05], [4.02, 8.46, 2.92], [2.21, 1.81, 11.39], [1.46, 3.1, 5.42], [1.38, 10.1, 1.05], [1.04, 2.27, 8.81], [3.42, 6.69, 4.29], [4.66, 0.44, 4.84], [3.26, 9.4, 1.65], [2.6, 2.76, 9.46], [1.38, 0.4, 7.03], [2.81, 6.68, 1.62], [5.08, 5.91, 1.22]], "N": [[2.77, 8.14, 9.31], [2.58, 9.48, 6.82], [10.3, 10.73, 7.25], [1.54, 5.83, 8.86], [10.8, 4.46, 9.06], [1.64, 6.83, 6.22], [9.5, 8.93, 9.26], [8.97, 6.2, 10.28], [0.31, 9.24, 5.38], [9.02, 8.35, 0.34], [0.05, 7.42, 10.62], [5.13, 4.06, 9.36], [0.33, 8.43, 8.08], [2.29, 3.63, 1.81], [1.25, 5.37, 3.8], [11.28, 6.69, 1.79], [0.68, 4.83, 11.41], [3.32, 4.61, 7.06]], "Si": [[3.92, 3.66, 1.19], [11.04, 8.39, 2.24], [10.94, 9.82, 8.56], [0.81, 4.51, 9.74], [7.69, 0.43, 3.49], [5.37, 10.39, 8.41], [9.63, 0.53, 0.28], [6.71, 5.54, 6.61], [8.99, 6.36, 6.84], [7.45, 3.54, 5.67], [11.21, 10.82, 5.74], [6.32, 1.03, 10.52], [3.01, 11.06, 11.08], [1.72, 5.41, 7.19], [7.19, 0.31, 5.91], [4.09, 7.02, 9.61], [2.31, 0.97, 4.85], [11.16, 5.57, 3.16], [7.29, 3.72, 3.36], [10.65, 3.34, 2.4], [2.4, 4.11, 3.46], [7.27, 9.62, 2.49], [6.57, 10.23, 10.47], [3.88, 3.5, 5.76], [6.78, 9.67, 6.69], [9.84, 11.08, 3.91], [0.87, 3.4, 0.84], [1.16, 7.48, 9.26], [1.21, 8.46, 6.61], [6.66, 2.62, 0.67], [9.39, 2.79, 6.75], [1.95, 6.78, 4.52], [7.3, 6.31, 10.9], [8.2, 3.08, 8.8], [5.94, 2.6, 8.79], [5.35, 2.47, 2.7], [8.45, 10.03, 0.5], [8.61, 2.15, 1.91], [4.66, 5.23, 8.12], [10.75, 4.64, 7.33], [3.48, 9.92, 5.38], [8.58, 0.95, 9.74], [6.02, 6.45, 4.52], [9.1, 0.49, 7.43], [3.09, 9.64, 8.47], [0.72, 6.45, 0.4], [0.34, 0.41, 11.23], [9.85, 7.64, 10.56], [6.26, 7.98, 9.76], [1.1, 8.84, 3.85], [9.55, 6.75, 4.56], [5.91, 4.5, 10.91], [5.22, 8.36, 5.58], [9.42, 4.54, 10.06], [5.77, 2.17, 6.49], [9.22, 8.86, 3.56], [7.7, 7.52, 1.29], [4.69, 4.63, 3.87], [7.84, 6.04, 3.15], [8.13, 8.22, 8.05]]}}, "density": {"method": "It's an input.", "g_per_cm3": 2.32}, "pressure": {"method": "The static pressure at that density, in r²SCAN+rVV10 by our DFT code.", "known_error": "It was within 1.5 GPa of VASP's in 19 films. It depends on the quench, and isn't a prediction of a deposited film's stress.", "gpa": 1.1}, "thermal_conductivity": {"method": "Calculated by the harmonic theory of Allen and Feldman, in r²SCAN+rVV10 without spin, by our plane-wave PAW DFT code. That relaxed the cell's atoms again at its volume, to 0.003 eV/Å, and found its force constants by perturbation theory, at 500 eV and the k-point (¼, ¼, ¼). They were interpolated to 4×4×4 wavevectors. The long-ranged forces of the Born charges are left out in this cell, and the levels there are smeared by 0.05 eV. A mode's diffusivity sums its couplings to the others by the heat flux, and we gave that sum's delta function a Gaussian's standard deviation of 1.3 meV, which is four spacings of the lower half of the modes. The modes have Bose–Einstein statistics, and the structure is frozen at every temperature. Anharmonicity, the long free paths of sound waves, any electrons' heat and a film's interfaces are left out.", "known_error": "It failed its check, and can read far too low. For 17 films of silicon nitride, silicon and carbon at room temperature, it gave a median 0.7 of the measured value, and 0.4 to 1.0 for eight in ten. It told them apart no better than one constant does. Hydrogenated silicon came out at a third of the measured value, and a bulk diamond-like carbon at under a tenth. Three carbon films read 0.8 to 1.5 at room temperature, and 0.4 to 0.9 at 100 K.", "cautions": ["Some of these results are doubtful; see the notes after them."], "at_300_k_w_per_m_k": 0.725, "along_x_y_and_z_at_300_k_w_per_m_k": [0.663, 0.741, 0.772], "by_temperature_w_per_m_k": {"100 K": 0.385, "150 K": 0.534, "200 K": 0.627, "250 K": 0.686, "300 K": 0.725, "400 K": 0.772, "500 K": 0.797, "600 K": 0.812}, "notes_on_the_results": {"cautions": ["In this cell, halving or doubling the Gaussian changes the value at 100 K by 15%.", "Its response to a field was very uneven, or off by over 10% by the program's estimate, so it was run again without the field."]}}, "notes_on_the_results": {"remarks": ["1 of the 6 melts ended with crystallites or stacked layers, and is left out.", "The cells together hold free molecules, which a real film might lose: 2 CH4."]}, "run_times": ["r²SCAN+rVV10 relaxation, perturbation theory with a field and Allen–Feldman sums in our DFT code (123 atoms): 926 s on 16 vCPUs (AMD EPYC).", "r²SCAN+rVV10 relaxation, perturbation theory and Allen–Feldman sums in our DFT code (123 atoms): 766 s on 16 vCPUs (AMD EPYC)."]}